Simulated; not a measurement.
{"subject": "Diffusion of one Mo adatom on Ru(0001) with Ge in a quarter of its top layer", "series": ["Adatoms on Ru(0001) with Ge in a quarter of its top layer, in which the adatom changes", "Mo adatoms on Ru(0001), with a solute in a quarter of its top layer, in which the solute changes"], "substrate": "The cell has Ru₆₀Ge₄ and one adatom, in 10.76 × 10.76 Å at 60°, and is 21.9 Å high. It was cut from the hcp crystal (a = 2.691 Å in PBEsol, and r²SCAN+rVV10's c/a of 1.577), with close-packed rows along x, and its lowest 32 atoms are held. The added element's arrangement is a chosen model, p(2×2), and wasn't compared with others, such as mixed, clustered or misfitted ones. The clean slab was relaxed in each semilocal method, also from one random shake, which found nothing lower by over 0.02 eV. No other reconstruction was tried, whatever the real face does.", "method": {"PBEsol": "Plane-wave PAW in the DFT code, with a cutoff of 420 eV (the middle of a smooth one), 3 × 3 k-points centred on Γ, Gaussian smearing of 0.15 eV extrapolated to zero, and a dipole correction. Sites and saddles were run without spin, unless a test of each found a lower magnetic state. Each site and saddle is converged to 0.03 eV/Å on DFT's own forces, and each saddle's DFT curvature along its path is negative or nearly zero, unless a doubt says otherwise. Forces had an SCF tolerance of 1e-6 eV an atom, which is looser than the default. Each energy had the default, and the program's search for lower electronic states. In a magnetic slab that search keeps the order of the slab's moments.", "r²SCAN+rVV10": "Converged in the same way at its own lattice constant (+0.2%), with a cutoff of 450 eV. Its points began at PBEsol's, and it had no search of its own for other sites or paths.", "RPBE": "Converged in the same way at its own lattice constant (+1.6%), with a cutoff of 420 eV. Its points began at PBEsol's, and it had no search of its own for other sites or paths.", "search": "The learned potential PET-MAD-S v1.6.0 and then PET-OMAD-S v1.0.0, corrected to this case's 31 PBEsol points, proposed the structures. From 9 unlike places it found 4 sites and traced 3 paths between sites, and 5 exchanges with one surface atom, of which DFT followed the lowest if it came within about 0.6 eV of the hops. Every energy here is DFT's, but which sites a saddle joins, and the stability of each point in other directions, rest on that corrected potential.", "left_out": "The energies have no zero-point or thermal part, and no spin–orbit coupling. The cell is neutral, and the surface has no defects but those named."}, "known_errors": ["No measurement on a strained, capped, alloyed or partly covered metal was compared. Against 87 measured barriers on flat faces, mostly of metals, r²SCAN+rVV10's median error is 26% (0.08 eV), more often too high than too low, which misses our mark of 20%. Between cases that share an adatom or a substrate and differ by over 0.1 eV, it has the right order in 169 of 186 pairs, with a mean error of 47% of the mean difference. The measurements have errors too, and those of different laboratories sometimes differ severalfold. On the 67 that all three have, the median errors are 25% in r²SCAN+rVV10, 26% in PBEsol and 19% in RPBE.", "Against 26 measured adsorption energies of metal atoms, nearly all on metals, r²SCAN+rVV10's median error is 26% (0.53 eV; always guessing the measured median gives 15%), and it binds too strongly in 21. That misses our mark of 10%.", "A harder search from other starts, begun on another potential, was made for 24 random cases of this sort. It changed none of 31 barriers by over 0.03 eV, and 2 more had a value in only one of the searches. Rearranged structures are only met by chance, and it met one over 0.1 eV below the usual search's lowest in 1 of those cases. In one its lowest site was 1.6 eV (20%) higher.", "In 15 random cases on flat metals, two more layers with a finer k-mesh and more vacuum changed barriers by a mean of 0.01 eV (2% of their mean size) and at most 0.03 eV, and adsorption energies by a mean of 0.04 eV (1% or less of their mean size) and at most 0.14 eV. In 1 case the larger cell gave no barrier. In one more the two cells' lowest sites were unlike structures, 2.8 eV apart.", "In 11 random cases on flat metals, a wider cell changed barriers by a mean of 0.01 eV (3% of their mean size) and at most 0.07 eV, and adsorption energies by a mean of 0.04 eV (1% of their mean size) and at most 0.11 eV. In one more the two cells' lowest sites were unlike structures, 1.1 eV apart."], "meanings": "An adsorption energy is from the clean slab and the free atom, and is negative where the atom binds. A barrier for hopping is the highest saddle on the lowest route that was found from the adatom's lowest site to a copy of it, less that site's energy. A structure counts as rearranged, and not as a site, if an atom of the slab has left its place, or if the adatom lies over 2 Å below where it would touch the slab from above (by covalent radii). In an exchange the adatom takes a surface atom's place, and that atom becomes the adatom. Its barrier also counts from the lowest site.", "doubts": ["Some of these results are doubtful; see the notes after them."], "energies_eV": {"barrier for hopping, in the easiest direction": {"PBEsol": 0.609, "r²SCAN+rVV10": 0.581, "RPBE": 0.567}, "barrier for exchange with a surface atom": {"PBEsol": 1.047, "r²SCAN+rVV10": 1.039, "RPBE": 0.908}, "adsorption energy": {"PBEsol": -5.553, "r²SCAN+rVV10": -4.248, "RPBE": -4.263}, "energy after an exchange, from the adatom's lowest site": {"PBEsol": -1.927}}, "agreement_between_methods": ["The barrier for hopping spans 0.042 eV among these 3 methods, or 7% of their mean size.", "The adsorption energy spans 1.305 eV among these 3 methods, or 28% of their mean size.", "Of the easiest hop and exchange, the easiest hop is lower in PBEsol, r²SCAN+rVV10 and RPBE.", "They agree on the sign of each energy that more than one of them gives."], "rates_per_second": {"about": "At 25, 100, 250 and 400 °C, for crossing one copy of that saddle from the site that its barrier counts from, by transition-state theory with no tunnelling or recrossing. Every method takes PBEsol's prefactors, which treat the adatom alone, on a held slab, as a quantum harmonic oscillator. The prefactors haven't been checked against measurements, and an error of 0.1 eV in a barrier changes a rate 49-fold at 25 °C and 5.6-fold at 400 °C.", "hopping, in the easiest direction": {"prefactor": "3.0e12, 3.0e12, 3.0e12, 3.0e12 (from vibrations of 3.8, 3.8 and 7.5 THz at the site, and 5.0 and 7.2 THz across the saddle)", "PBEsol": "1.5e2, 1.8e4, 4.1e6, 8.3e7", "r²SCAN+rVV10": "4.6e2, 4.3e4, 7.6e6, 1.3e8", "RPBE": "7.9e2, 6.6e4, 1.0e7, 1.7e8", "fastest_over_slowest": "5.1, 3.7, 2.5, 2.1"}, "exchange with a surface atom": {"prefactor": "3.0e12, 3.0e12, 3.0e12, 3.0e12 (assumed to be that for hopping in the easiest direction, so these rates may be tenfold off or more)", "PBEsol": "6.1e-6, 2.2e-2, 2.5e2, 4.3e4", "r²SCAN+rVV10": "8.3e-6, 2.8e-2, 2.9e2, 5.0e4", "RPBE": "1.4e-3, 1.6e0, 5.4e3, 4.8e5", "fastest_over_slowest": "2.2e2, 75, 22, 11"}}, "routes_in_PBEsol": {"barrier for hopping, in the easiest direction": "Routes of this height span the whole plane. On the corrected potential one of them has 4 moves, of 1.5, 1.6, 1.6 and 1.5 Å, and advances by (2.7, -4.7) Å.", "barrier for exchange with a surface atom": "On the corrected potential the Ge atom that is pushed out ends 3.1 Å from where the adatom was."}, "sites_and_saddles_in_PBEsol": {"lowest site": {"place": "an hcp hollow (above an atom of the second layer)", "nearest_neighbours_A": "3 Ru at 2.31", "height_over_the_clean_slab's_outermost_atom_A": 1.52, "most_displaced_atom_of_the_slab": "Ru, by 0.15 Å", "adatom's_Bader_charge_e": 0.46, "adatom's_Hirshfeld_moment_muB": 0.0, "change_in_the_work_function_eV": -0.56, "atoms_around_the_adatom_A": "Mo 0.00 0.00 0.00; Ru 0.00 1.67 -1.60; Ru -1.44 -0.84 -1.61; Ru 1.45 -0.83 -1.61; Ge 0.00 -3.17 -1.52; Ge -2.75 1.59 -1.52; Ge 2.75 1.59 -1.52; Ru 0.00 0.00 -3.78"}, "saddle of the hop": {"energy_over_the_lowest_site_eV": 0.609, "place": "0.2 Å from a bridge", "nearest_neighbours_A": "1 Ru at 2.21, 1 Ge at 2.43, 1 Ru at 2.46", "height_over_the_clean_slab's_outermost_atom_A": 1.46, "most_displaced_atom_of_the_slab": "Ge, by 0.43 Å", "adatom's_Bader_charge_e": 0.43, "adatom's_Hirshfeld_moment_muB": 0.0, "change_in_the_work_function_eV": -0.56, "adatom's_rough_share_of_the_motion_along_the_path": 0.82, "atoms_around_the_adatom_A": "Mo 0.00 0.00 0.00; Ru -1.51 0.15 -1.60; Ge 1.86 0.22 -1.55; Ru 0.11 -1.97 -1.46; Ru 0.14 2.33 -1.57; Ru 0.09 0.94 -3.70; Ru -2.61 -2.26 -1.64; Ru 2.83 -2.26 -1.62; Ru -2.63 2.60 -1.61; Ru 1.42 -1.37 -3.68; Ru -1.25 -1.40 -3.73; Ru 2.85 2.63 -1.61"}, "saddle of the exchange": {"energy_over_the_lowest_site_eV": 1.047, "nearest_neighbours_A": "2 Ru at 2.25, 1 Ge at 2.42", "height_over_the_clean_slab's_outermost_atom_A": 0.82, "most_displaced_atom_of_the_slab": "Ge, by 1.58 Å, with its neighbours 2 Ru at 2.39, 1 Mo at 2.42 Å", "adatom's_Bader_charge_e": 0.52, "adatom's_Hirshfeld_moment_muB": 0.0, "change_in_the_work_function_eV": -0.17, "adatom's_rough_share_of_the_motion_along_the_path": 0.56, "atoms_around_the_adatom_A": "Mo 0.00 0.00 0.00; Ru 1.63 -1.20 -0.99; Ru -1.63 -1.20 -0.99; Ge 0.00 2.39 0.38; Ru 2.45 1.37 -0.96; Ru 0.00 -0.18 -2.96; Ru -2.45 1.37 -0.96; Ru 0.00 -3.33 -0.99; Ru 1.30 2.13 -3.05; Ru -1.31 2.13 -3.05; Ru 2.69 -0.17 -3.08; Ru -2.69 -0.17 -3.08; Ru 1.35 3.81 -0.99; Ru -1.35 3.81 -0.99"}, "end of the exchange": {"energy_over_the_lowest_site_eV": -1.927, "nearest_neighbours_A": "2 Ru at 2.57, 1 Ru at 2.61, 2 Ru at 2.63, 2 Ru at 2.69, 1 Ge at 2.75, 2 Ru at 2.86", "height_over_the_clean_slab's_outermost_atom_A": -0.13, "most_displaced_atom_of_the_slab": "Ge, by 2.62 Å, with its neighbours 2 Ru at 2.40, 1 Mo at 2.75 Å", "place": "in the place of the atom that it pushed out", "adatom's_Bader_charge_e": 0.69, "adatom's_Hirshfeld_moment_muB": 0.0, "change_in_the_work_function_eV": 0.03, "atoms_around_the_adatom_A": "Mo 0.00 0.00 0.00; Ru 0.06 -1.51 -2.08; Ru -1.28 0.80 -2.08; Ru 1.39 0.81 -2.06; Ru -2.63 0.02 -0.04; Ru -1.30 -2.29 -0.04; Ru 1.39 -2.31 -0.04; Ru -1.31 2.36 -0.04; Ge 1.77 1.02 1.84; Ru 2.86 -0.05 -0.01; Ru 1.39 2.50 -0.01; Ru -2.64 -1.53 -2.10; Ru 2.73 -1.54 -2.12; Ru 0.03 3.14 -2.13"}, "other site 1": {"energy_over_the_lowest_site_eV": 0.228, "place": "an hcp hollow (above an atom of the second layer)", "nearest_neighbours_A": "2 Ru at 2.25", "height_over_the_clean_slab's_outermost_atom_A": 1.44, "most_displaced_atom_of_the_slab": "Ge, by 0.37 Å", "adatom's_Bader_charge_e": 0.44, "adatom's_Hirshfeld_moment_muB": 0.0, "change_in_the_work_function_eV": -0.58, "atoms_around_the_adatom_A": "Mo 0.00 0.00 0.00; Ru -0.03 1.65 -1.53; Ru 1.42 -0.85 -1.53; Ge -1.74 -1.01 -1.46; Ru 2.65 1.53 -1.60; Ru -2.79 1.51 -1.60; Ru -0.09 -3.17 -1.60; Ru -0.07 -0.04 -3.67"}}, "clean_surface": {"work_function_eV": {"PBEsol": 4.81, "r²SCAN+rVV10": 4.82, "RPBE": 4.52}, "top_layer's_d_band_centre_from_the_Fermi_level_eV": {"PBEsol": {"Ru": -1.43}}, "largest_Hirshfeld_moment_of_an_atom_muB": {"PBEsol": 0.0, "r²SCAN+rVV10": 0.67, "RPBE": 0.0}}, "free_atom": {"moment_muB": {"PBEsol": 6.0, "r²SCAN+rVV10": 6.0, "RPBE": 6.0}}, "notes_on_the_results": {"doubts": ["The clean slab is magnetic in r²SCAN+rVV10 (up to 0.67 μB on an atom), but not in PBEsol and RPBE. That magnetism may be an error of the functional, which its values then carry."]}, "run_times": ["r²SCAN+rVV10 relaxation of a bulk metal in the DFT code (2 atoms): 12 s on 8 vCPUs (AMD EPYC).", "r²SCAN+rVV10 relaxation of a clean slab (64 atoms): 865 s on 16 vCPUs (AMD EPYC).", "PBEsol relaxation of a bulk metal in the DFT code (2 atoms): 8 s on 8 vCPUs (AMD EPYC).", "PBEsol relaxation of a clean slab, 2 runs (64 atoms): 64 to 303 s each on 16 vCPUs (AMD EPYC).", "search for sites and paths on the learned potential PET-MAD-S v1.6.0 (65 atoms): 420 s on 8 vCPUs (Intel Xeon).", "PBEsol single points that steer the search in the DFT code, 7 runs (65 atoms): 27 to 284 s each on 16 vCPUs (AMD EPYC, AMD EPYC 9755, Intel Xeon).", "search for sites and paths on the learned potential PET-OMAD-S v1.0.0, corrected to the DFT points so far, 3 runs (65 atoms): 191 to 347 s each on 8 vCPUs (AMD EPYC).", "PBEsol points that settle a minimum, and its search for lower states, in the DFT code, 3 runs (65 atoms): 307 to 1,120 s each on 16 vCPUs (AMD EPYC, Intel Xeon, Intel Xeon 6975P-C).", "PBEsol points that settle a saddle, and its search for lower states, in the DFT code, 3 runs (65 atoms): 224 to 558 s each on 16 vCPUs (AMD EPYC, Intel Xeon).", "PBEsol single point of a clean slab, with the search for lower states, in the DFT code (64 atoms): 290 s on 16 vCPUs (AMD EPYC).", "PBEsol states of a free atom in the DFT code (1 atoms): 10 s on 8 vCPUs (AMD EPYC).", "PBEsol single points for the adatom's vibrations in the DFT code, 2 runs (65 atoms): 129 to 209 s each on 16 vCPUs (AMD EPYC, Intel Xeon).", "r²SCAN+rVV10 single point of a clean slab, with the search for lower states, in the DFT code (64 atoms): 343 s on 16 vCPUs (AMD EPYC).", "r²SCAN+rVV10 states of a free atom in the DFT code (1 atoms): 25 s on 8 vCPUs (AMD EPYC).", "r²SCAN+rVV10 points that settle a minimum, and its search for lower states, in the DFT code, 2 runs (65 atoms): 598 to 905 s each on 16 vCPUs (Intel Xeon, Intel Xeon 6975P-C).", "r²SCAN+rVV10 points that settle a saddle, and its search for lower states, in the DFT code, 3 runs (65 atoms): 863 to 1,153 s each on 16 vCPUs (AMD EPYC, Intel Xeon).", "RPBE relaxation of a bulk metal in the DFT code (2 atoms): 8 s on 8 vCPUs (AMD EPYC).", "RPBE relaxation of a clean slab, 2 runs (64 atoms): 93 to 501 s each on 16 vCPUs (AMD EPYC).", "RPBE single point of a clean slab, with the search for lower states, in the DFT code (64 atoms): 395 s on 16 vCPUs (AMD EPYC).", "RPBE states of a free atom in the DFT code (1 atoms): 9 s on 8 vCPUs (AMD EPYC).", "RPBE points that settle a minimum, and its search for lower states, in the DFT code, 2 runs (65 atoms): 243 to 252 s each on 16 vCPUs (AMD EPYC, Intel Xeon).", "RPBE points that settle a saddle, and its search for lower states, in the DFT code, 3 runs (65 atoms): 259 to 408 s each on 16 vCPUs (AMD EPYC, AMD EPYC 9R45, Intel Xeon 6975P-C)."]}